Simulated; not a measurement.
{"formula": "Cd5(BO3)3F", "space_group": "Cm", "property": "Pockels effect", "method": {"name": "r²SCAN perturbation theory for χ⁽²⁾, the Raman tensors, the Born charges and the vibrations at Γ, in a clamped cell at 0 K and at low optical frequency", "program": "The DFT code, with our own scripts for combining those by Veithen, Gonze and Ghosez's formula", "known_error": "In our tests on ten bulk crystals with gaps over 1.5 eV in r²SCAN, a main entry was typically 16% from the measured one and 0.6 to 1.3 times it, but three or four times off against films of AlN and GaN, and other entries were rougher."}, "notes": ["r is in Voigt's notation, with x along a, y along b and z normal to both. Symmetry gives the entries that aren't listed, and all change sign in the inverted crystal.", "Each largest value is over all polarisations of the light and directions of the field. The field's sense, which isn't given, is the one that makes r positive, and its parts' signs follow that.", "A field E changes the refractive index n by −n³rE/2.", "The electrons' and the ions' parts are given for the six largest entries only.", "The remaining notes are on the crystal's structure and ground state.", "The gap of an oxide of Zn, Cd, In or tetravalent Sn in r²SCAN is often half the real one."], "values": {"largest_r_pm_per_V": 3.04, "largest_n3r_pm_per_V": 20.1, "largest_n3r_over_the_permittivity_along_the_field_pm_per_V": 1.72, "of_the_largest_r": {"light_polarised": "along a", "field": "at θ = 38° from z and φ = 0° from x", "electrons_part_pm_per_V": 0.65, "ions_part_pm_per_V": 2.39, "clamped_permittivity_along_the_field": 11.7, "vibrations_that_give_most": [{"frequency_cm-1": 55, "part_pm_per_V": 1.37, "kinetic_energy": "74% on Cd and 25% on O"}, {"frequency_cm-1": 151, "part_pm_per_V": 0.57, "kinetic_energy": "69% on Cd, 17% on O and 13% on F"}]}, "of_the_largest_n3r_over_the_permittivity": {"light_polarised": "at θ = 85° from z and φ = 0° from x", "field": "at θ = 49° from z and φ = 0° from x", "refractive_index": 1.878, "r_pm_per_V": 2.98, "electrons_part_pm_per_V": 0.76, "ions_part_pm_per_V": 2.22, "clamped_permittivity_along_the_field": 11.5, "vibrations_that_give_most": [{"frequency_cm-1": 55, "part_pm_per_V": 1.19, "kinetic_energy": "74% on Cd and 25% on O"}, {"frequency_cm-1": 151, "part_pm_per_V": 0.54, "kinetic_energy": "69% on Cd, 17% on O and 13% on F"}]}, "r_pm_per_V": {"r13": 2.38, "r11": 1.89, "r33": 1.46, "r42": -1.17, "r31": 0.96, "r21": -0.87, "r62": 0.82, "r23": 0.18, "r51": 0.03, "r53": 0.0}, "electrons_parts_pm_per_V": {"r13": 0.39, "r11": 0.55, "r33": -0.04, "r42": -0.56, "r31": 0.3, "r21": -0.74}, "ions_parts_pm_per_V": {"r13": 1.99, "r11": 1.34, "r33": 1.5, "r42": -0.61, "r31": 0.66, "r21": -0.13}, "refractive_indices_for_light_polarised": {"at θ = 21° from z and φ = 180° from x": 1.81, "along b": 1.856, "at θ = 69° from z and φ = 0° from x": 1.884}}, "structure": {"cell": {"a": 8.039, "b": 15.888, "c": 3.431, "beta": 99.59}, "sites": [["Cd", "2a", 0, 0, 0], ["Cd", "4b", 0.1076, 0.3813, 0.2874], ["Cd", "4b", 0.2296, 0.1765, 0.6274], ["B", "2a", 0.3512, 0, 0.6775], ["B", "4b", 0.4106, 0.3032, 0.0453], ["O", "2a", 0.1794, 0, 0.5796], ["O", "4b", 0.0497, 0.1448, 0.0613], ["O", "4b", 0.2552, 0.3263, 0.8391], ["O", "4b", 0.4215, 0.2273, 0.2394], ["O", "4b", 0.4373, 0.0753, 0.7259], ["F", "2a", 0.7947, 0, 0.395]], "relaxed_in": "r²SCAN", "starting_structure": "a measured one from the Crystallography Open Database"}, "ground_state": {"method": "r²SCAN", "program": "dft", "energy_above_hull_meV_per_atom": 1, "magnetic_order": "none"}, "notes_on_the_results": {"notes": ["The electrons' response keeps r²SCAN's own gap, which is about 2.3 eV on its k-mesh, though a mesh can miss the band edges. The cell is clamped, as above its acoustic resonances, so the part that a piezoelectric strain adds is left out.", "The product n³r is largest for about the same light and field as r."]}, "run_times": {"this_property": ["r²SCAN DFPT Raman tensors and χ⁽²⁾ with their ground state (18 atoms, 63 k-points, further k-points of its own for the field's response): 4.7 min on 16 vCPUs (Intel Xeon).", "r²SCAN DFPT Γ-point phonons, permittivity and Born charges with their ground state (18 atoms, 81 k-points, further k-points of its own for the field's response): 60 s on 16 vCPUs (AMD EPYC).", "Together these used 91 vCPU-minutes."]}}